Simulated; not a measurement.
{"reaction": "Lu(OtBu)3 → Lu(OtBu)2 + OtBu", "what": "Loss of OtBu from tris(tert-butoxo)lutetium as a radical, in the gas", "ligands": {"OtBu": "tert-butoxo"}, "about": "Each species is calculated as one uncharged molecule in vacuum, in its lowest form found, whatever its form in a real solid, liquid or vapour. Molecules are chosen to fill series, and some have never been made.", "series": ["Loss of OtBu from M(OtBu)3 as a radical, in the gas", "Loss of X from LuX3 as a radical, in the gas"], "method": {"program": "The DFT code, in Gaussian basis sets, with all electrons and scalar relativity (X2C).", "structures": "Shapes, conformers and spins were searched with the learned potential OrbMol-v2. The lowest few of each spin were then relaxed in PBE0-D3(BJ), which also gave the harmonic vibrations. That used x2c-TZVPPall on C and H, and the energies' basis on other atoms.", "energies": "Single points on those structures, each with a search for lower electronic states, in x2c-TZVPPall (quadruple zeta from K on) with added diffuse functions, and with no counterpoise correction. Open shells are unrestricted, and so is a singlet where that lowers it. Each species has the spin that is lowest in ωB97M-V, which is the main method. ωB97M(2) is a double hybrid. Its second-order term can fail badly for a partly filled d shell, above all in the first row.", "thermal_terms": "An ideal gas at 1 bar, of rigid rotors with PBE0-D3(BJ)'s unscaled harmonic vibrations. The entropy of modes under about 100 cm⁻¹ is damped by Grimme's formula. Only one conformer counts, so entropies and free energies of floppy molecules are rough. All the methods share these terms, and the spin–orbit shift.", "charges_and_bond_orders": "Intrinsic charges and spin populations come from the DFT code's own form of intrinsic atomic orbitals, and bond orders are Wiberg–Mayer indices in similar orbitals.", "spin_orbit_coupling": "Its shift is that of self-consistent two-component PBE0, in a triple-zeta basis with spin–orbit core potentials on heavy atoms. A light degenerate radical has its first-order lowering instead, and a free F, Cl or Br atom has its hydride's shift plus that lowering (an atom's from the DFT code's built-in PBE atom)."}, "check_against_measurements": "This reaction counts as unchecked, as the check had too few cases like it. On 30 measured transition metals' bond enthalpies (nearly all to F, Cl or methyl, and none of them to Zr or Hf), ωB97M-V is off by a mean of 18 kJ/mol (4.8%), and passes the marks that were set beforehand.", "check_of_the_search": "Of 139 random reactions that were searched again, with 2.5 times the effort and other random starts, 0 of 263 species and 2 of 32 saddles came out over 4 kJ/mol lower. The largest fall in a barrier was 41 kJ/mol (13%). The reaction enthalpies moved by a mean of 0.1 kJ/mol (0.04%). That leaves out 1 whose repeat hadn't ended.", "products_less_reactants": {"enthalpy_at_298_K_kJ_per_mol": {"ωB97M-V": 455.5, "PBE0-D3(BJ)": 429.3, "r²SCAN-D4": 430.2, "ωB97M(2)": 443.7}, "agreement": "The 4 values agree on its sign. They span 26 kJ/mol, or 6% of ωB97M-V's.", "its_parts_kJ_per_mol": {"ωB97M-V electronic energy": 463.9, "spin–orbit shift": -1.3, "PBE0-D3(BJ) zero-point energy": -5.9, "heating to 298 K": -1.2}, "PBE0-D3(BJ)_entropy_at_298_K_J_per_mol_K": 161, "ωB97M-V_Gibbs_energy_at_1_bar_kJ_per_mol": {"298 K": 407, "500 K": 371, "700 K": 335}, "D3(BJ)_dispersion's_part_of_PBE0's_value_kJ_per_mol": 8.1}, "the_broken_bond_in_PBE0-D3(BJ)": {"ligand": "OtBu", "distances_Å": {"Lu–O": 1.989}, "bond_order": 0.92, "relaxed_force_constant_N_per_m": 322, "ligand's_intrinsic_charge_e": -0.45, "ligand's_Bader_charge_e": -0.74, "electronic_energy_to_part_the_unrelaxed_fragments_kJ_per_mol": 448, "their_relaxation_afterwards_kJ_per_mol": {"the rest": -6, "the ligand": -5}}, "ceilings_on_the_rate": {"method": "A rough ceiling, as no path was searched: the equilibrium constant, times the rate at which the two products would rejoin if every collision of hard spheres 5 Å across did so, and at most kT/h. A barrier to rejoining, a change of spin or the need to line up makes the real rate lower, perhaps by powers of ten. It's the forward rate alone, in the high-pressure limit, so a small molecule at a reactor's pressure can be far slower, and a surface far faster. The rates aren't checked against measurements, and an error of 10 kJ/mol changes one 8-fold at 300 °C. The methods share their entropies, whose error can be tenfold too, and isn't in the spread.", "200 °C": {"log10_of_the_rate_per_s": {"ωB97M-V": -31.8, "PBE0-D3(BJ)": -28.9, "r²SCAN-D4": -29.0, "ωB97M(2)": -30.5}, "spread_across_methods_in_powers_of_ten": 2.9, "in_ωB97M-V": {"set_by": "the products' parting", "ΔH_kJ_per_mol": 453, "log10_of_the_prefactor_of_exp(−ΔH/RT)_per_s": 18.3}}, "300 °C": {"log10_of_the_rate_per_s": {"ωB97M-V": -23.0, "PBE0-D3(BJ)": -20.6, "r²SCAN-D4": -20.7, "ωB97M(2)": -21.9}, "spread_across_methods_in_powers_of_ten": 2.4, "in_ωB97M-V": {"set_by": "the products' parting", "ΔH_kJ_per_mol": 452, "log10_of_the_prefactor_of_exp(−ΔH/RT)_per_s": 18.3}}, "400 °C": {"log10_of_the_rate_per_s": {"ωB97M-V": -16.7, "PBE0-D3(BJ)": -14.7, "r²SCAN-D4": -14.8, "ωB97M(2)": -15.8}, "spread_across_methods_in_powers_of_ten": 2.0, "in_ωB97M-V": {"set_by": "the products' parting", "ΔH_kJ_per_mol": 451, "log10_of_the_prefactor_of_exp(−ΔH/RT)_per_s": 18.2}}}, "species": [{"species": "Lu(OtBu)3", "name": "tris(tert-butoxo)lutetium", "formula": "C12H27LuO3", "spin": "singlet", "starts_relaxed": {"by the learned potential": 48, "by DFT, until clearly higher": 1}, "in_PBE0-D3(BJ)": {"bonds_to_the_centre": [{"ligand": "OtBu", "count": 3, "distances_Å": {"Lu–O": 1.989}, "bond_order": 0.92, "relaxed_force_constant_N_per_m": 322, "ligand's_intrinsic_charge_e": -0.45}], "angles_degrees": {"O–Lu–O": [120]}, "centre's_charge_e": {"intrinsic": 1.33, "Bader": 2.22}, "dipole_moment_D": 0.17, "highest_filled_level_eV": -7.01, "orbital_gap_eV": 5.5, "zero_point_energy_kJ_per_mol": 983.5, "entropy_at_298_K_J_per_mol_K": 704, "strongest_harmonic_infrared_bands_[cm⁻¹,km/mol]": [[1059, 735], [1240, 878], [3041, 200], [3125, 282], [3129, 263]], "atoms_Å": "Lu 0.000 0.000 0.000; C 3.914 -1.191 0.630; C 3.383 0.103 0.024; C 3.874 0.251 -1.413; C 3.838 1.297 0.855; O 1.988 0.065 0.021; H 5.006 -1.203 0.655; H 3.544 -1.305 1.651; H 3.572 -2.047 0.045; H 4.964 0.293 -1.460; H 3.537 -0.597 -2.012; H 3.472 1.165 -1.853; H 3.473 1.201 1.880; H 4.927 1.372 0.885; H 3.440 2.222 0.433; C -3.124 -2.218 1.542; C -1.643 -2.572 1.462; C -1.081 -2.804 2.860; C -1.448 -3.821 0.609; O -0.955 -1.512 0.869; H -3.704 -3.024 1.997; H -3.261 -1.314 2.139; H -3.518 -2.030 0.541; H -0.016 -3.034 2.802; H -1.206 -1.905 3.468; H -1.588 -3.631 3.362; H -0.386 -4.062 0.534; H -1.835 -3.651 -0.398; H -1.968 -4.681 1.035; C -2.180 3.451 -0.707; C -1.764 2.351 -1.678; C -0.891 2.934 -2.784; C -3.000 1.690 -2.278; O -1.030 1.391 -0.980; H -2.790 3.030 0.095; H -2.758 4.229 -1.209; H -1.295 3.912 -0.263; H -0.580 2.145 -3.471; H 0.005 3.386 -2.354; H -1.425 3.697 -3.355; H -2.705 0.894 -2.964; H -3.610 2.410 -2.829; H -3.611 1.252 -1.486"}}, {"species": "Lu(OtBu)2", "name": "bis(tert-butoxo)lutetium", "formula": "C8H18LuO2", "spin": "doublet", "⟨S²⟩_in_ωB97M-V": 0.75, "starts_relaxed": {"by the learned potential": 32, "by DFT, until clearly higher": 3}, "in_PBE0-D3(BJ)": {"bonds_to_the_centre": [{"ligand": "OtBu", "count": 2, "distances_Å": {"Lu–O": 1.956}, "bond_order": 1.03, "relaxed_force_constant_N_per_m": 336, "ligand's_intrinsic_charge_e": -0.4}], "angles_degrees": {"O–Lu–O": [117]}, "centre's_charge_e": {"intrinsic": 0.8, "Bader": 1.45}, "centre's_intrinsic_spin_population": 0.98, "dipole_moment_D": 0.17, "highest_filled_level_eV": -4.32, "orbital_gap_eV": 2.46, "zero_point_energy_kJ_per_mol": 656.4, "entropy_at_298_K_J_per_mol_K": 542, "strongest_harmonic_infrared_bands_[cm⁻¹,km/mol]": [[1050, 286], [1073, 101], [1230, 283], [1255, 209], [3131, 231]], "atoms_Å": "Lu 0.000 0.000 0.000; C -1.014 3.032 -2.415; C -0.189 3.122 -1.137; C -0.775 4.174 -0.204; C 1.260 3.459 -1.470; O -0.227 1.881 -0.488; H -0.601 2.266 -3.075; H -2.045 2.763 -2.179; H -1.019 3.983 -2.952; H -1.805 3.918 0.051; H -0.768 5.163 -0.669; H -0.194 4.221 0.719; H 1.336 4.425 -1.974; H 1.682 2.694 -2.125; H 1.856 3.498 -0.556; C 2.986 -2.347 -1.763; C 1.774 -1.605 -2.315; C 0.904 -2.552 -3.133; C 2.223 -0.428 -3.173; O 1.019 -1.122 -1.238; H 3.603 -2.750 -2.568; H 2.662 -3.173 -1.127; H 3.598 -1.671 -1.162; H 0.560 -3.378 -2.508; H 1.456 -2.963 -3.980; H 0.029 -2.022 -3.515; H 1.354 0.118 -3.547; H 2.814 -0.762 -4.028; H 2.831 0.259 -2.581"}}, {"species": "OtBu", "name": "tert-butoxyl radical", "formula": "C4H9O", "smiles": "CC(C)(C)[O]", "spin": "doublet", "⟨S²⟩_in_ωB97M-V": 0.754}], "run_times": ["search over shapes, conformers and spins, with the learned potential OrbMol-v2, 3 runs (14 to 43 atoms): 17 to 322 s each on 4 vCPUs (AMD EPYC, Intel Xeon).", "PBE0-D3(BJ) relaxations and vibrations, in the DFT code, 2 runs (29 to 43 atoms): 851 to 1,068 s each on 16 vCPUs (AMD EPYC, Intel Xeon).", "single points in four functionals, with PBE0's charges and bond orders, in the DFT code, 2 runs (29 to 43 atoms): 335 to 403 s each on 16 vCPUs (AMD EPYC).", "PBE0-D3(BJ) relaxations and vibrations, in the DFT code (14 atoms): 50 s on 4 vCPUs (AMD EPYC).", "single points in four functionals, with PBE0's charges and bond orders, in the DFT code (14 atoms): 85 s on 4 vCPUs (AMD EPYC).", "PBE0 single points without and with spin–orbit coupling, in the DFT code (43 atoms): 53 s on 16 vCPUs (AMD EPYC).", "PBE0 single points without and with spin–orbit coupling, in the DFT code (29 atoms): 372 s on 8 vCPUs (AMD EPYC).", "PBE0 single points without and with spin–orbit coupling, in the DFT code (14 atoms): 50 s on 4 vCPUs (AMD EPYC).", "PBE0-D3(BJ) single points of the two unrelaxed fragments, in the DFT code (29 atoms): 23 s on 16 vCPUs (AMD EPYC)."]}